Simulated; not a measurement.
{"formula": "La2CoCrO6", "space_group": "P2_1/c", "property": "orbital make-up of the electronic states", "method": {"name": "r²SCAN+U (U = 2.3 eV on Co and 1 eV on Cr), with Löwdin's projections of the states", "program": "our DFT code", "known_error": "In our tests on eleven compounds of Cr to Ni, VASP's U, which acts on other orbitals than our DFT code's, gave the d states 1 to 9 points more of the valence edge, in one made the lowest empty state another band's, and moved the d states' centre up by up to 0.4 eV and the anion's p down by up to 0.6 in the five where those were compared, while another choice of orbitals often changes a share by 10 to 60% of itself."}, "notes": ["Our DFT code projects the states on free atoms' orbitals, made orthogonal by Löwdin's method, and our own script averages over energy, so counts and shares are approximate.", "A shell's centre is the mean energy of the middle 80% of its filled states, over all its element's atoms, and its marks are the means around their 10% and 90% points. Its count includes its share of the bonds, so a formally empty shell has one too.", "What a shell has below the lowest energy that is counted, as in the 2s bands of N, O and F, is left out, so its count can be short.", "Energies are from the valence-band top, and states are counted down to −12 eV. A shell may have gaps between its marks, so its centre is a mean and needn't be a level. Weight in a distant band can pull a mark far out, and the centre too.", "The U lowers the filled states of the shell that it acts on and raises the empty ones, so these figures depend on its size.", "The shares of the highest filled and the lowest empty state are means over any states that are degenerate with them. Those within 0.3 eV can differ, since a flatter band nearby can outweigh that state.", "The rest of the states lies in shells that aren't named, such as most elements' outer s, or in no orbital, as between the atoms. Most metals' empty p shells aren't projected on, so their neighbours' counts and shares take in part of that weight.", "The d shell of La is wide enough to take in part of the neighbours' states, so its weight in the filled states can be too high.", "The f shell of La is empty in the free atom, so its count is mixed in from other states, and its weight in the filled states depends much on the projection.", "The remaining notes are on the crystal's structure and ground state.", "In our tests on oxides, the gap in r²SCAN with a U missed measured ones by 0.5 eV on average, and was about as often too wide as too narrow.", "r²SCAN+U can choose the wrong magnetic order, or give one to a crystal that really has none."], "structure": {"cell": {"a": 5.478, "b": 5.437, "c": 9.446, "beta": 125.35}, "sites": [["La", "4e", 0.2453, 0.0202, 0.7495], ["Co", "2a", 0, 0, 0], ["Cr", "2d", 0.5, 0, 0.5], ["O", "4e", 0.1886, 0.228, 0.4656], ["O", "4e", 0.2364, 0.7232, 0.4654], ["O", "4e", 0.3118, 0.0065, 0.2473]], "relaxed_in": "r²SCAN+U (U = 2.3 eV on Co and 1 eV on Cr)", "starting_structure": "a guess, made by putting other elements into another crystal's structure, and relaxing or resizing it with learned potentials"}, "values": {"filled_shells": {"La 5d": {"electrons_per_atom": 1.1, "centre_eV": -3.53, "lower_mark_eV": -5.4, "upper_mark_eV": -1.4}, "La 4f": {"electrons_per_atom": 0.2, "centre_eV": -2.56, "lower_mark_eV": -4.8, "upper_mark_eV": -1.1}, "Co 3d": {"electrons_per_atom": 7.1, "centre_eV": -3.29, "lower_mark_eV": -5.3, "upper_mark_eV": -1.2}, "Cr 3d": {"electrons_per_atom": 4.1, "centre_eV": -2.4, "lower_mark_eV": -5.0, "upper_mark_eV": -0.2}, "O 2p": {"electrons_per_atom": 4.9, "centre_eV": -3.16, "lower_mark_eV": -5.3, "upper_mark_eV": -1.2}}, "shares_within_0.3_eV_of_the_valence_band_top_percent": {"Cr 3d": 53, "O 2p": 38, "Co 3d": 3, "La 5d": 3, "La 4f": 1, "the rest": 3}, "shares_within_0.3_eV_of_the_conduction_band_bottom_percent": {"Co 3d": 56, "Cr 3d": 20, "O 2p": 14, "La 5d": 2, "La 4f": 1, "the rest": 7}, "shares_of_the_highest_filled_state_percent": {"Cr 3d": 50, "O 2p": 42, "Co 3d": 3, "La 4f": 1, "La 5d": 1, "the rest": 2}, "shares_of_the_lowest_empty_state_percent": {"Co 3d": 55, "Cr 3d": 25, "O 2p": 11, "La 5d": 2, "the rest": 7}, "other_spins_edge_below_the_valence_band_top_eV": 0.95, "other_spins_edge_above_the_conduction_band_bottom_eV": 0.26, "top_and_bottom_have_opposite_spins": false}, "ground_state": {"method": "r²SCAN+U", "program": "our DFT code", "energy_above_hull_meV_per_atom": 0, "magnetic_order": "ferromagnetic"}, "run_times": {"this_property": ["Our DFT code, r²SCAN+U single point with density of states (20 atoms, 100 k-points, 800-point k-mesh for the density of states, spin-polarised): 1.8 min on 16 vCPUs (AMD EPYC)."]}}